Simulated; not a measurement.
{"formula": "AgGaSe2", "space_group": "P-4m2", "property": "lattice thermal conductivity", "of": {"temperature_K": 600}, "method": {"name": "the phonons' Boltzmann equation with three-phonon, four-phonon and isotope scattering, and wave-like tunnelling between branches, on forces from r²SCAN+rVV10", "program": "The DFT code, phono3py 4.13 and FourPhonon 1.3, with our own scripts for the force constants", "known_error": "In our tests near 300 K, some in PBEsol, crystals that were too anharmonic for this method or had imaginary modes came out at 0.3 to 4 times the measured value."}, "notes": ["The crystal is taken as perfectly ordered, and any mixing of its elements on one kind of site, as in a solid solution, would usually lower the conductivity, and greatly if their masses differ widely.", "Wavevectors q are in the reciprocal axes of the conventional cell.", "The remaining notes are on the crystal's structure and ground state.", "r²SCAN+rVV10 puts Cu's and Ag's filled d levels too high, so such a compound's gap is typically 0.6 to 1.1 eV too narrow, and can close."], "caution": "Some of these results are doubtful; see the notes after them.", "values": {"conductivity_W_per_m_K": null}, "structure": {"cell": {"a": 3.929, "c": 6.329}, "sites": [["Ag", "1a", 0, 0, 0], ["Ga", "1c", 0.5, 0.5, 0.5], ["Se", "2g", 0, 0.5, 0.2747]], "relaxed_in": "r²SCAN+rVV10", "starting_structure": "a calculated one from the Materials Project"}, "ground_state": {"method": "r²SCAN+rVV10", "program": "dft", "energy_above_hull_meV_per_atom": 35, "magnetic_order": "none"}, "notes_on_the_results": {"notes": ["The conductivity isn't settled, since in displacements as large as thermal motion's at 600 K the cubic forces are 30.7% of the harmonic ones, and we trust force constants of the lattice at rest only up to 30%. The fitted force constants give no imaginary phonon.", "Its phonons' widths are on average 16.5% of their frequencies, counting none as over 100%, where we trust this perturbation theory only up to 8%. Without four-phonon scattering, whose calculated rates are unsure once they are so high, the mean width would be 10.1%. The solution itself came to 0.58 W/(m K), as a mean over directions. That and the figures below may be far off, and count as no values. In our tests, crystals that were too anharmonic mostly came out at 0.4 to 0.9 times their measured conductivities, but CuI at 4 times. The force constants were fitted to the forces in 128 randomly displaced supercells, with Born charges found by perturbation theory with r²SCAN.", "By direction, the solution came to 0.66 W/(m K) in the plane of a and b, and 0.41 along c.", "The heat capacity is 1.68 MJ/(m³ K). In displacements as large as classical thermal motion's, the cubic forces are 31% of the harmonic ones. The strongest bonds set that figure, which says little of a loosely held atom. Over all the modes, most of which carry little heat, the phonons' widths are on average 16.5% of their frequencies, and would be 10.1% without four-phonon scattering. Four-phonon collisions make 46% of the scattering of those that carry the heat.", "Half of the heat is carried by phonons below 61 cm⁻¹, and nine tenths below 152, in a spectrum that reaches 284 and whose widest gap runs from 202 to 221. Half is carried by free paths of over 2.1 nm, in modes that hold 4.1% of the heat capacity. Half is carried by phonons that are faster than 1.9 km/s, and half by those that live longer than 0.96 ps. These medians follow whichever modes still carry the heat, so more scattering can raise them.", "By frequency, in steps of 25 cm⁻¹ from zero, the shares of the heat are 18, 20, 31, 13, 5, 4, 1, 1, 0 and 4%, with 4% above 250. By branch, counted from the lowest at each wavevector, the first 6 carry 8, 17, 14, 25, 22 and 3%, and the other 6 together 10%.", "These are the 8 modes with the largest shares of the heat on this mesh of 3,971 wavevectors, each with its number of equivalent wavevectors, its frequency, speed and lifetime, and their joint share: branch 2 at q = (1/19, 0, 0), ×4, 9 cm⁻¹, 1.9 km/s, 34 ps, 2.5%; branch 3 at q = (0, 0, 1/11), ×2, 19 cm⁻¹, 4.0 km/s, 8.9 ps, 1.5%; branch 1 at q = (1/19, 0, 0), ×4, 5 cm⁻¹, 1.1 km/s, 55 ps, 1.4%; branch 2 at q = (2/19, 1/19, 0), ×8, 19 cm⁻¹, 2.0 km/s, 9.6 ps, 1.0%; branch 2 at q = (1/19, 1/19, 0), ×4, 13 cm⁻¹, 1.9 km/s, 15 ps, 1.0%; branch 3 at q = (1/19, 0, 1/11), ×8, 25 cm⁻¹, 3.3 km/s, 2.3 ps, 0.9%; branch 2 at q = (1/19, 0, 1/11), ×8, 11 cm⁻¹, 1.5 km/s, 10 ps, 0.8%; branch 3 at q = (1/19, 0, 0), ×4, 17 cm⁻¹, 3.5 km/s, 3.0 ps, 0.7%. The modes nearest Γ also stand for the longer waves that the mesh misses, so their shares, and those of the lowest frequencies, depend on the mesh. The four-phonon rates are sampled at random, so the lifetime and share of a mode that is scattered mostly that way can be far off.", "It would be 73% higher without four-phonon scattering, the same with one isotope of each element, and the same by relaxation times, which treat every collision as resisting the flow. Tunnelling between modes gives 33% of it, or 0.19 W/(m K), which is left out of the shares of the heat above. Our own correction for the longest sound waves, which phono3py's mesh samples poorly, gives 3% of the conductivity. In grains of 100 nm, whose walls scatter every phonon, it is 0.56 W/(m K), or 97% as much. That includes 0.19 W/(m K) of tunnelling, which was calculated again with the walls' scattering added to the modes' widths. Of the heat in those grains, tunnelling aside, half is carried below 61 cm⁻¹ and nine tenths below 159, and the lowest three branches carry 37%. With tunnelling, the conductivity within such a grain is 0.64 W/(m K) along a, 0.64 along b and 0.40 along c. Tunnelling isn't calculated again for the mean values without four-phonon scattering and with one isotope of each element, but is held at 0.19 W/(m K).", "By the fitted force constants, the lowest optical mode at Γ is 34 cm⁻¹, moving the atoms mostly perpendicular to c, with 42% of its kinetic energy on Ag, 31% on Se and 27% on Ga; and the lowest mode of the waves that double the cell, at R, is 21 cm⁻¹, moving the atoms mostly perpendicular to c, with 73% of its kinetic energy on Ag and 27% on Se. Under 40 cm⁻¹ the fit can be off by tens of cm⁻¹, and can hide a weak instability. A mode can be low because its atoms are heavy, so these shares needn't show which atom is held most loosely.", "At 600 K its phonons are strongly damped. Heat then also shifts their frequencies, which is left out, and can change the value by a third or more.", "A separate calculation of its harmonic spectrum, by frozen waves, found no imaginary mode at its own wavevectors.", "The remaining notes are on the crystal's structure and ground state.", "The crystal lies 35 meV per atom above another structure of this formula, a measured one (COD 1509351) in space group I-42d."]}, "run_times": {"this_property": ["Drawing of randomly displaced supercells: 1 s on 4 vCPUs (AMD EPYC).", "r²SCAN+rVV10 single point, 132 runs: from 8 s (16 atoms, 48 k-points) to 90 s (32 atoms, 4×4×4 k-mesh) on 16 vCPUs, summing to 43 min.", "r²SCAN DFPT permittivity and Born charges with their ground state (4 atoms, 384 k-points, further k-points of its own for the field's response): 55 s on 4 vCPUs (AMD EPYC).", "phono3py and FourPhonon, phonon Boltzmann transport with three-phonon scattering and randomly sampled four-phonon processes, after a fit of force constants to given forces (4 atoms, 3,971 three-phonon q-points): 3.1 min on 16 vCPUs (Intel Xeon).", "Together these used 12 vCPU-hours."]}}